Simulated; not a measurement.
{"formula": "Al2S3", "space_group": "P6_1", "property": "refractive index and optical absorption", "method": {"name": "r²SCAN by independent particles, moved to HSE06's gap, without excitons, local fields, phonons or spin–orbit coupling", "program": "dft", "known_error": "In our tests on 54 crystals with direct gaps over 1.2 eV, it missed the refractive index measured below the gap by 3% on average, while Abbe numbers were about a quarter too high, and absorption near the edge was often only half the measured."}, "notes": ["Coordinates of k are in the reciprocal axes of the conventional cell.", "The remaining notes are on the crystal's structure and ground state.", "The gap in r²SCAN is typically 20 to 30% too narrow, by our tests."], "values": {"refractive_index_at_long_wavelengths": 2.17, "electronic_permittivity": 4.72, "refractive_index_at_589_nm": 2.24, "refractive_index_at_589_nm_by_polarisation": {"across c": 2.23, "along c": 2.27}, "birefringence_at_long_wavelengths": 0.04, "birefringence_at_589_nm": 0.044, "abbe_number": 25, "onset_of_direct_absorption_at_1_per_μm_eV": 4.56, "onset_above_band_gap_eV": 0.46, "onset_of_direct_absorption_at_10_per_μm_eV": 5.19, "direct_absorption_at_589_nm_per_μm": 0, "efficiency_of_an_ideal_solar_cell_0.5_μm_thick_by_direct_absorption_percent": 0.0}, "structure": {"cell": {"a": 6.559, "c": 17.199}, "sites": [["Al", "6a", 0.0102, 0.3542, 0], ["Al", "6a", 0.008, 0.3058, 0.6342], ["S", "6a", 0.0055, 0.6596, 0.6318], ["S", "6a", 0.0418, 0.7095, 0.991], ["S", "6a", 0.0486, 0.3486, 0.7784]], "relaxed_in": "r²SCAN", "starting_structure": "a calculated one from the Alexandria database"}, "ground_state": {"method": "r²SCAN", "program": "dft", "energy_above_hull_meV_per_atom": 0, "magnetic_order": "none"}, "notes_on_the_results": {"notes": ["Every transition is moved up by 0.57 eV, which makes the least direct gap 4.33 eV, as in HSE06. The band gap in HSE06 is 4.11 eV, and without phonons nothing is absorbed between the two.", "The transition across r²SCAN's least direct gap, at a point near k = (0.32, 0.32, 0), is weak: its Kane energy 2|p|²/m is 0.08 eV, as a mean over polarisations (0.12 across c and 0.00 along c). That is summed over the 2 transitions within about 0.03 eV of the lowest. The first transition at that point whose mean Kane energy is 1 eV or more lies 1.13 eV higher.", "Up to 11 eV, the mean ε₂, smoothed by 0.1 eV, has a peak of 11 at 7.8 eV.", "The onsets share the error of HSE06's gap. In our tests on crystals other than halides to which it gave 4 to 6 eV, HSE06 missed 14 measured band gaps by 0.4 eV on average, nearly always too narrow, and 28 edges of absorption by as much, either way."]}, "run_times": {"this_property": ["HSE06 single point with band energies (30 atoms, 18 k-points, bands at 3 k-points): 51 s on 16 vCPUs (AMD EPYC).", "r²SCAN single point with independent-particle optics (30 atoms, 50 k-points, 193 bands, k·p interpolation between the k-points): 99 s on 4 vCPUs (AMD EPYC).", "r²SCAN single point with independent-particle optics (30 atoms, 50 k-points, 1 k-point for the optics, 63 empty bands): 17 s on 16 vCPUs (AMD EPYC).", "Together these used 25 vCPU-minutes."]}}